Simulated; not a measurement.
{"formula": "MgF2", "space_group": "P4_2/mnm", "property": "relaxed structure and ground state", "method": {"name": "optB88-vdW", "program": "VASP 6.6.1", "in_general": "The crystal is relaxed with density functional theory in VASP, a plane-wave PAW code, using optB88-vdW, a nonlocal van der Waals functional, with spin. DFT starts from a learned potential's guess (PET-MAD or PET-OMat) where that lies near the starting structure, and from the starting structure too where the guess goes far. A few collinear magnetic orders are tried wherever a moment survives, and the relaxation keeps the starting symmetry unless such an order lowers it. All this is at 0 K, for perfectly ordered crystals, without zero-point energy, spin–orbit coupling or a Hubbard U. VASP gives the energies, forces and stresses, and our own optimiser moves the atoms and the cell, with the stress corrected for the finite cutoff."}, "structure": {"cell": {"a": 4.655, "c": 3.073}, "sites": [["Mg", "2a", 0, 0, 0], ["F", "4f", 0.3029, 0.3029, 0]], "relaxed_in": "optB88-vdW", "starting_structure": "a measured one from the Crystallography Open Database", "before_relaxation": {"space_group": "P4_2/mnm", "cell": {"a": 4.625, "c": 3.052}, "sites": [["Mg", "2a", 0, 0, 0], ["F", "4f", 0.303, 0.303, 0]]}}, "values": {"volume_Å3_per_atom": 11.1, "density_g_per_cm3": 3.11, "formation_energy_eV_per_atom": -3.796, "band_gap_eV": 7.06, "least_direct_gap_eV": 7.06, "magnetic_order": "none"}, "measured": ["Measured at an unlisted temperature: a = 4.625 Å and c = 3.052 Å (Baur, Acta Crystallographica, 1956; COD 9007434). The relaxed volume is 2.0% larger. In the measured cell, the relaxed fractional coordinates put every atom within 0.01 Å of its measured place."], "notes_on_the_results": {"notes": ["Relaxed MgF₂: space group P4_2/mnm, 6 atoms in the primitive cell, 11.10 Å³ per atom, 3.11 g/cm³", "Neighbours: Mg has 6 F (2 at 1.99 and 4 at 2.01 Å) [MgF₆ octahedron, angles 80 to 100°]. F has 3 Mg (1 at 1.99 and 2 at 2.01 Å). The shortest Mg–Mg distance is 3.07 Å.", "Formation energy: −3.796 eV per atom, from hcp Mg (space group P6_3/mmc) and F₂ molecules.", "Magnetism: no moments survive from a start with parallel spins.", "Band gap (optB88-vdW): 7.06 eV, direct, at Γ."]}, "run_times": {"this_calculation": ["VASP, optB88-vdW single point, 2 runs (6 atoms): 19 s (72 k-points, spin-polarised, light settings) and 31 s (300 k-points) on 16 vCPUs (AMD EPYC).", "The learned potential PET-OMat, finite-difference Hessian to precondition DFT's relaxation (6 atoms): 7 s on 4 vCPUs (Intel Xeon).", "VASP, optB88-vdW relaxation (6 atoms, 72 k-points, 3 steps): 32 s on 16 vCPUs (AMD EPYC).", "VASP, optB88-vdW single point with band energies (6 atoms, 128 k-points, bands at 111 k-points): 36 s on 16 vCPUs (AMD EPYC).", "Together these used 32 vCPU-minutes."]}}